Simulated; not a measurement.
{"material": "amorphous La₈₃Zr₁₇ oxide", "nominal_atomic_percent": {"La": 32.11, "O": 61.32, "Zr": 6.58}, "how_its_cells_were_made": "The learned potential PET-MAD-S 1.6 cooled 6 melts of about 100 atoms (starting temperature 3400 to 4200 K) at 75 to 92 K/ps, with its pressure corrected to DFT's, to 45% of their starting temperature, and then to 300 K in a few ps. VASP, in r²SCAN+rVV10 without spin, then relaxed each glass's atoms and volume at 0 K. Springs kept the hot anions from pairing. So fast a quench leaves more disorder than a real glass has, and the composition may really crystallise or unmix.", "cells": 6, "density": {"method": "The volume that VASP's r²SCAN+rVV10 gave after the learned potential's quench.", "known_error": "It was 4% from the measured density (root mean square) in 45 oxide glasses and dense films.", "g_per_cm3": 6.2}, "thermal_conductivity": {"method": "Calculated by the harmonic theory of Allen and Feldman, in r²SCAN+rVV10 without spin, by our plane-wave PAW DFT code. That relaxed each cell's atoms again at its volume, to 0.003 eV/Å, and found its force constants by perturbation theory, at 500 eV and Γ. They were interpolated to 4×4×4 wavevectors, with the long-ranged forces of the Born charges. A mode's diffusivity sums its couplings to the others by the heat flux, and we gave that sum's delta function a Gaussian's standard deviation of 0.81 to 0.85 meV, which is four spacings of the lower half of the modes. The modes have Bose–Einstein statistics, and the structure is frozen at every temperature. Anharmonicity, the long free paths of sound waves, any electrons' heat and a film's interfaces are left out.", "known_error": "It usually reads low, and it failed its check on films. For about 55 bulk oxide glasses at room temperature, it gave a median 0.8 of the measured value, and 0.65 to 1.1 for eight in ten. About a quarter of those were measured as diffusivities, which we multiplied by our own heat capacities. For 19 oxide and nitride films the median was 0.8 too, but that range was 0.5 to 1.6, and it predicted the changes between one laboratory's films no better than assuming none. In–Zn and In–Ga–Zn oxides read 0.45 to 0.75, and no oxide of Hf or Zr could be checked. Other temperatures are nearly unchecked, and the cold values can be much lower still, as Si₃N₄'s was at 100 K.", "numerical_tests": "In tests on three to fourteen oxide cells each, other k-points, a higher cutoff or HSE06 moved the value at 300 K by under 2%. Twice the atoms moved Al₂O₃'s by 2%, and SiO₂'s by −1 ± 8%. VASP's force constants, with our own sum, agreed within 3% in two cells.", "cautions": ["Some of these results are doubtful; see the notes after them."], "at_300_k_w_per_m_k": 0.765, "its_standard_error_over_the_cells": 0.02, "by_cell_at_300_k_w_per_m_k": {"1": 0.742, "2": 0.829, "3": 0.753, "4": 0.715, "5": 0.793, "6": 0.755}, "thermal_diffusivity_at_300_k_mm2_per_s": 0.353, "by_temperature_w_per_m_k": {"100 K": 0.443, "150 K": 0.582, "200 K": 0.671, "250 K": 0.727, "300 K": 0.765, "400 K": 0.807, "500 K": 0.829, "600 K": 0.842}, "notes_on_the_results": {"cautions": ["In cells 2 and 6, some interpolated modes away from Γ are imaginary, and are left out."]}}, "minimum_thermal_conductivity": {"method": "Cahill and Pohl's formula, for comparison, with the speeds of sound from Voigt's averages of VASP's r²SCAN+rVV10 elastic constants. For those a learned potential proposed how the ions follow a strain.", "known_error": "For about 75 oxides and nitrides, the value at 300 K was a median 1.0 times the measured one, and 0.7 to 1.6 for eight in ten. Such cells' Young's moduli average about a fifth under the measured ones, so the speeds are probably a tenth low.", "longitudinal_and_transverse_speeds_km_per_s": [4.65, 2.33], "at_300_k_w_per_m_k": 0.75, "at_high_temperature_w_per_m_k": 0.81}, "thermodynamics": {"method": "Our harmonic sums over the same r²SCAN+rVV10 modes of our DFT code, at constant volume.", "known_error": "They weren't checked against measurements. They leave out anharmonicity, expansion, the glass transition and the configurational entropy.", "heat_capacity_j_per_g_k": {"100 K": 0.176, "150 K": 0.248, "200 K": 0.296, "250 K": 0.328, "300 K": 0.349, "400 K": 0.374, "500 K": 0.386, "600 K": 0.394}, "vibrational_entropy_at_300_k_j_per_k_and_mole_of_atoms": 25.7, "zero_point_energy_mev_per_atom": 50.6}, "vibrations": {"method": "Our sums over the same harmonic r²SCAN+rVV10 modes and Allen–Feldman diffusivities of our DFT code, with the cells pooled. A participation ratio is 1 where all atoms share a mode's energy equally.", "known_error": "They weren't checked against measurements. In four cells of various glasses, VASP's wavenumbers agreed within about 5 cm⁻¹ (root mean square). So small a cell describes the lowest band poorly, and overstates a localised mode's participation ratio.", "columns": ["per cent of the modes", "their mean diffusivity in mm²/s", "per cent of the conductivity at 300 K", "their mean participation ratio at Γ", "per cent of the infrared intensity at Γ, by the Born charges of every cell"], "by_wavenumber_per_cm": {"0 to 50": [3.2, 0.73, 7.8, 0.21, 0.5], "50 to 100": [11.6, 0.485, 18.7, 0.27, 2.0], "100 to 150": [12.9, 0.415, 17.4, 0.32, 4.9], "150 to 200": [11.6, 0.325, 11.9, 0.41, 12.5], "200 to 250": [10.6, 0.272, 8.8, 0.4, 16.9], "250 to 300": [10.6, 0.299, 9.2, 0.37, 23.3], "300 to 350": [10.0, 0.315, 8.6, 0.36, 17.2], "350 to 400": [7.9, 0.288, 5.9, 0.33, 7.8], "400 to 450": [5.5, 0.263, 3.5, 0.3, 5.0], "450 to 500": [4.9, 0.284, 3.1, 0.3, 4.1], "500 to 550": [4.9, 0.298, 2.9, 0.31, 3.0], "550 to 600": [3.2, 0.296, 1.8, 0.23, 1.4], "600 to 650": [1.6, 0.193, 0.5, 0.13, 1.0], "650 to 700": [1.4, 0.02, 0.0, 0.06, 0.3], "700 to 750": [0.2, 0.024, 0.0, 0.06, 0.1]}}, "dielectric_response": {"method": "Perturbation theory in r²SCAN+rVV10 by our DFT code, on a shifted 2×2×2 mesh, with the ions' part from the harmonic modes at Γ. One soft mode can dominate that part in a cell, so these are medians over every cell.", "known_error": "These weren't themselves checked against measurements. In 356 oxide cells both constants were a median 2% above those of a method in VASP, whose static constant erred by about 25% against measured oxides. That one was 1.6 to 1.8 times too high for five of nine films with much La or Zr, and only 0.4 to 0.6 of the four highest measured constants, those of Nb₂O₅, SrTa₂O₆, LaLuO₃ and a bismuth borate.", "electronic_dielectric_constant": 4.4, "static_dielectric_constant": 29.8, "mean_born_charges_e": {"La": 4.1, "O": -2.67, "Zr": 4.83}}, "run_times": ["r²SCAN+rVV10 relaxation, perturbation theory with a field and Allen–Feldman sums in our DFT code, 6 runs (98 to 101 atoms): 711 to 803 s each on 16 vCPUs (AMD EPYC)."]}